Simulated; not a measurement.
{"material": "amorphous SiO₂/largely crystalline HfO₂ with an oxide layer of 75% P and 25% Y", "family": "dipole layers between amorphous silica and largely crystalline hafnia", "design": {"dopant": "P", "codopant": "Y", "share": 25}, "added_cations_1e14_per_cm2": {"P": 5.44, "Y": 1.81}, "method": "Learned potentials made this structure. NEP89 quenched the two films, and PET-MAD relaxed them, and then, with every mass set to 25 u, melted the middle of the stack at 5000 K, held it at 3200 K for 4.5 ps, cooled it to 1400 K in 9 ps and then to 100 K, and relaxed it. r²SCAN at 500 eV (PAW, Γ point, dipole correction) then relaxed it for up to 12 steps, towards 0.12 eV/Å. Atoms tagged 0 stayed where the potentials put them, and those tagged 2 moved as one body. The undoped stacks' and crystalline oxides' values were calculated beforehand in the DFT code, with the same PAW files. A threshold shift is the vacuum step of a blank, which is the same stack with a layer of HfO₂, less this stack's. Each film's order is measured by the strongest Bragg peak of its outermost 12 cations, which is 1 in a perfect crystal. With only that many atoms, even a glass has a sizeable peak by chance. They are mostly atoms that are held during the melt, so either film can be less ordered nearer the layer. A cell counts only if a chain of bonds to oxygen joins the silica to the hafnia. By our own rule, a bond is within 1.25 times the sum of two covalent radii, or 3.1 Å for Ag, Cd, Hg, Tl, Pb, Bi and Po. This test wasn't applied to the blank's cells, or to those of the check against measurements. In trials with P alone, no chain of bonds joined the silica to the hafnia in 3 of 16 cells. The shift of such a cell is that of two separate faces with the oxide between them, and not of a bonded gate stack.", "check_against_measurements": "This method missed its check: for six elements, differences between mean shifts were 0.32 V off, where 0.25 was allowed and predicting no change gives 0.44. That supports a large change's direction, and not its size. The other quantities are unchecked. No measured shift was compared for P. Measured with Y alone, in other stacks: −0.14 V for 0.1 nm of its oxide, and −0.22 V for 0.7 nm (Zheng et al., IEEE Transactions on Electron Devices, 2022).", "limits": "There is no silicon channel, gate metal or fixed charge, and the layer was put at the interface by hand. The potentials have no explicit long-range electrostatics. PET-MAD's energies favour large dipoles more than r²SCAN's do, so it probably exaggerates differences between layers. The slab's free faces can set its gap. The melt's height is fixed by an assumed volume for each oxide, which the added thickness mostly repeats.", "zero_of_the_shifts": "The blank only adds HfO₂ to HfO₂, which should shift nothing, yet its vacuum step lies 0.26 ± 0.05 V from that of the stack with no layer, for an unknown cause. So the zero of these shifts is unsure by about that much, and those from the blank were mostly more negative than the measured ones.", "threshold_shift_of_all_cells_V": {"mean": -0.42, "standard_error": 0.111, "cells": 114, "mean_from_the_stack_with_no_layer": -0.139}, "r2SCAN": {"vacuum_step_hafnia_less_silica_eV": -2.16, "slab_gap_eV": 3.655, "highest_filled_state_shares": {"O": 0.96, "Si": 0.04, "Hf": 0.0, "Y": 0.0, "P": 0.0}, "lowest_empty_state_shares": {"O": 0.38, "Si": 0.0, "Hf": 0.62, "Y": 0.0, "P": 0.0}, "threshold_shift_V": 0.809, "largest_force_left_eV_per_angstrom": 0.421, "dopants": {"P": {"effective_coordination_number": 3.84, "oxygen_bond_angstrom": 1.539, "share_of_its_oxygens_on_Si": 0.1, "share_of_its_oxygens_on_Hf": 0.52}, "Y": {"effective_coordination_number": 4.91, "oxygen_bond_angstrom": 2.251, "share_of_its_oxygens_on_Si": 0.27, "share_of_its_oxygens_on_Hf": 0.36}}, "strongest_Bragg_peak_of_the_outermost": {"Hf": 1.0, "Si": 0.66}, "fewest_bonds_to_cut_to_part_the_films": 4, "Si_O_Si_bridges": 47, "oxygens_on_one_Si": 3, "O_O_bonds": 0}, "structure_from_the_learned_potentials": {"cell_angstrom": [10.5, 10.5, 30.0], "elements": "O O O O Si O O Si O Si O Si O O O O O Si Si O O Si Si Si O Si O O O Si O O O Si Si O O O Si O Si O O Si O Si O O Si O O O O O Si O O O O O O Si O Si Si O O O Si O O Si O O Hf O O O O O Hf O Hf Hf O O O Hf Hf O Hf Hf O O Hf Hf O O O O O O O O O Hf O O Hf Hf O O O O O O O Hf O O O Hf Hf Hf O Hf Hf O O O Hf O O O Hf O O O Hf O Hf O Hf O Y P O O O O O O O O O P O P O Y O O O O O O O P P P", "tags": "11101010110011101010101001111111010100000111000000000001100111001111000111221212221211212222211111112212122121221211212111211122221221122111212211111111111111111111111111", "positions_angstrom": [[2.773, 5.462, 11.545], [7.631, 8.355, 9.692], [1.526, 1.762, 12.749], [5.884, 2.443, 5.63], [2.381, 1.374, 11.314], [0.564, 1.267, 5.545], [7.836, 10.296, 11.468], [8.22, 1.629, 8.43], [8.759, 6.098, 9.668], [4.04, 5.153, 10.518], [4.979, 0.571, 7.396], [3.121, 4.092, 7.813], [6.674, 8.024, 12.228], [0.613, 9.134, 9.97], [1.528, 7.768, 12.038], [8.508, 2.124, 5.391], [0.097, 10.03, 12.446], [9.2, 8.319, 6.007], [1.516, 8.1, 9.114], [8.0, 7.351, 5.401], [5.569, 1.078, 9.899], [5.835, 0.018, 8.649], [7.846, 8.728, 11.253], [1.862, 1.843, 8.907], [3.276, 1.653, 5.761], [4.424, 7.757, 9.201], [8.418, 1.952, 9.986], [3.272, 4.942, 9.131], [10.494, 5.585, 11.703], [1.408, 6.326, 11.275], [7.727, 5.754, 12.166], [1.164, 6.608, 9.675], [7.012, 6.582, 7.678], [9.074, 6.239, 11.271], [3.934, 6.487, 6.3], [3.018, 8.369, 9.656], [9.583, 1.3, 7.627], [5.411, 6.386, 5.606], [4.66, 1.943, 6.58], [0.157, 7.94, 5.358], [6.974, 6.236, 6.077], [2.49, 10.238, 11.496], [3.194, 1.949, 9.901], [0.054, 1.024, 13.121], [1.915, 0.639, 7.816], [9.534, 1.0, 6.024], [1.792, 3.168, 7.945], [2.84, 7.321, 5.441], [8.152, 7.243, 8.639], [7.395, 0.229, 8.242], [2.162, 9.77, 5.555], [4.149, 7.168, 7.742], [7.429, 4.682, 5.759], [3.195, 5.057, 6.525], [1.643, 8.293, 5.938], [6.607, 2.13, 11.904], [4.88, 6.563, 10.244], [9.048, 9.944, 5.756], [7.467, 2.858, 7.672], [9.149, 7.834, 11.648], [4.949, 3.848, 10.848], [8.023, 1.435, 11.485], [4.41, 3.12, 7.669], [1.981, 0.748, 6.17], [5.173, 2.194, 11.066], [0.967, 1.582, 10.244], [5.391, 9.036, 9.045], [3.94, 1.78, 12.136], [7.337, 3.072, 6.064], [9.196, 7.953, 7.61], [1.437, 8.235, 7.535], [1.172, 9.287, 11.514], [2.352, 9.144, 18.585], [0.603, 8.512, 21.009], [2.249, 0.472, 24.214], [0.497, 6.87, 24.638], [2.111, 2.92, 15.591], [2.253, 9.718, 22.63], [7.861, 0.428, 20.183], [5.75, 9.726, 22.626], [9.248, 0.473, 24.212], [5.75, 7.199, 22.827], [9.29, 9.499, 20.541], [5.749, 0.476, 24.21], [7.248, 5.862, 20.787], [0.254, 5.727, 20.324], [5.749, 1.949, 22.82], [7.479, 2.222, 19.23], [7.5, 8.312, 23.11], [7.5, 4.43, 24.583], [5.749, 5.725, 24.215], [0.501, 3.058, 23.112], [4.001, 4.429, 24.587], [2.579, 1.161, 19.846], [6.795, 5.227, 17.627], [0.666, 1.977, 19.276], [5.436, 6.266, 18.788], [3.919, 3.476, 20.841], [9.377, 1.879, 18.391], [5.523, 1.137, 19.713], [0.5, 4.428, 24.583], [9.25, 7.194, 22.817], [4.071, 8.904, 20.614], [7.503, 6.872, 24.637], [5.924, 3.754, 19.19], [7.5, 3.062, 23.109], [2.25, 7.191, 22.824], [7.788, 6.969, 17.509], [3.998, 8.31, 23.114], [8.898, 4.89, 20.532], [7.5, 9.68, 24.585], [0.498, 9.678, 24.581], [0.884, 0.391, 17.553], [2.25, 1.941, 22.822], [3.497, 6.102, 20.375], [1.985, 3.582, 18.71], [3.997, 6.871, 24.642], [5.4, 5.116, 20.57], [9.251, 1.944, 22.822], [7.519, 8.565, 21.087], [4.456, 8.53, 16.988], [1.912, 4.76, 20.478], [3.999, 3.062, 23.112], [2.786, 4.317, 16.698], [4.302, 3.461, 17.403], [2.11, 9.83, 20.576], [2.249, 5.722, 24.215], [5.749, 4.477, 22.628], [3.999, 1.621, 24.638], [4.001, 9.679, 24.587], [4.101, 2.365, 19.061], [7.498, 1.623, 24.636], [9.247, 9.722, 22.627], [7.762, 7.074, 14.38], [6.061, 9.789, 20.387], [9.25, 4.471, 22.626], [0.499, 1.619, 24.641], [8.338, 4.332, 18.663], [3.782, 7.345, 18.659], [0.525, 3.17, 20.911], [9.249, 5.724, 24.209], [7.812, 3.152, 21.004], [0.5, 8.307, 23.109], [2.252, 4.47, 22.631], [9.241, 0.712, 16.361], [7.025, 6.792, 13.159], [0.019, 0.854, 14.699], [3.824, 7.57, 14.779], [6.746, 1.757, 17.322], [9.09, 8.629, 18.766], [5.349, 2.191, 15.177], [5.529, 6.185, 13.5], [6.912, 3.925, 16.123], [6.558, 8.895, 18.633], [2.277, 9.278, 16.112], [2.244, 10.217, 17.427], [3.686, 5.106, 14.896], [6.67, 2.407, 15.889], [0.285, 0.4, 20.429], [3.394, 1.652, 14.433], [2.662, 6.207, 17.625], [7.849, 1.826, 15.132], [3.378, 0.71, 17.383], [9.252, 1.776, 12.478], [8.069, 9.367, 16.655], [5.586, 6.238, 16.075], [4.223, 10.024, 14.805], [3.815, 8.889, 15.669], [7.846, 8.462, 17.844], [4.712, 6.208, 14.878]]}, "structure_after_r2SCAN": {"cell_angstrom": [10.5, 10.5, 30.0], "elements": "O O O O Si O O Si O Si O Si O O O O O Si Si O O Si Si Si O Si O O O Si O O O Si Si O O O Si O Si O O Si O Si O O Si O O O O O Si O O O O O O Si O Si Si O O O Si O O Si O O Hf O O O O O Hf O Hf Hf O O O Hf Hf O Hf Hf O O Hf Hf O O O O O O O O O Hf O O Hf Hf O O O O O O O Hf O O O Hf Hf Hf O Hf Hf O O O Hf O O O Hf O O O Hf O Hf O Hf O Y P O O O O O O O O O P O P O Y O O O O O O O P P P", "tags": "11101010110011101010101001111111010100000111000000000001100111001111000111221212221211212222211111112212122121221211212111211122221221122111212211111111111111111111111111", "positions_angstrom": [[2.808, 5.48, 11.536], [7.654, 8.374, 9.684], [1.628, 1.847, 12.693], [5.884, 2.443, 5.63], [2.473, 1.389, 11.275], [0.564, 1.267, 5.545], [7.956, 10.372, 11.419], [8.22, 1.629, 8.43], [8.795, 6.116, 9.658], [4.068, 5.173, 10.496], [4.979, 0.571, 7.396], [3.121, 4.092, 7.813], [6.78, 8.175, 12.23], [0.657, 9.168, 9.97], [1.574, 7.801, 12.036], [8.508, 2.124, 5.391], [0.19, 10.099, 12.433], [9.2, 8.319, 6.007], [1.538, 8.119, 9.109], [8.0, 7.351, 5.401], [5.602, 1.087, 9.903], [5.835, 0.018, 8.649], [7.943, 8.809, 11.21], [1.862, 1.843, 8.907], [3.276, 1.653, 5.761], [4.438, 7.764, 9.191], [8.463, 2.023, 9.95], [3.275, 4.945, 9.131], [10.523, 5.627, 11.724], [1.444, 6.354, 11.279], [7.748, 5.854, 12.123], [1.182, 6.634, 9.685], [7.012, 6.582, 7.678], [9.125, 6.296, 11.246], [3.934, 6.487, 6.3], [3.04, 8.384, 9.651], [9.583, 1.3, 7.627], [5.411, 6.386, 5.606], [4.66, 1.943, 6.58], [0.157, 7.94, 5.358], [6.974, 6.236, 6.077], [2.574, 10.258, 11.485], [3.222, 1.952, 9.851], [0.148, 1.124, 13.024], [1.915, 0.639, 7.816], [9.534, 1.0, 6.024], [1.792, 3.168, 7.945], [2.84, 7.321, 5.441], [8.152, 7.243, 8.639], [7.395, 0.229, 8.242], [2.162, 9.77, 5.555], [4.149, 7.168, 7.742], [7.429, 4.682, 5.759], [3.195, 5.057, 6.525], [1.643, 8.293, 5.938], [6.689, 2.186, 11.87], [4.908, 6.576, 10.228], [9.048, 9.944, 5.756], [7.467, 2.858, 7.672], [9.228, 7.891, 11.611], [5.004, 3.884, 10.814], [8.102, 1.507, 11.443], [4.41, 3.12, 7.669], [1.981, 0.748, 6.17], [5.257, 2.238, 11.046], [1.004, 1.567, 10.254], [5.409, 9.035, 9.038], [4.006, 1.842, 12.083], [7.337, 3.072, 6.064], [9.196, 7.953, 7.61], [1.437, 8.235, 7.535], [1.245, 9.324, 11.5], [2.376, 9.654, 18.113], [0.557, 9.088, 20.442], [2.254, 1.036, 23.675], [0.502, 7.435, 24.1], [1.976, 3.416, 15.279], [2.258, 10.283, 22.091], [7.812, 1.051, 19.793], [5.755, 10.29, 22.088], [9.253, 1.038, 23.673], [5.755, 7.764, 22.288], [9.271, 10.114, 19.987], [5.754, 1.04, 23.672], [7.352, 6.435, 20.285], [0.301, 6.357, 19.832], [5.754, 2.514, 22.282], [7.465, 2.81, 18.738], [7.505, 8.877, 22.571], [7.505, 4.995, 24.044], [5.754, 6.29, 23.676], [0.506, 3.623, 22.573], [4.006, 4.994, 24.048], [2.583, 1.695, 19.34], [6.85, 5.806, 17.155], [0.645, 2.533, 18.829], [5.49, 6.846, 18.383], [3.943, 4.036, 20.273], [9.353, 2.38, 17.978], [5.504, 1.721, 19.2], [0.504, 4.993, 24.045], [9.255, 7.758, 22.279], [4.054, 9.421, 20.13], [7.508, 7.437, 24.098], [5.936, 4.335, 18.566], [7.505, 3.627, 22.571], [2.254, 7.756, 22.285], [7.824, 7.591, 17.21], [4.003, 8.875, 22.575], [8.99, 5.453, 20.022], [7.505, 10.245, 24.046], [0.503, 10.242, 24.042], [0.874, 0.861, 17.17], [2.254, 2.506, 22.284], [3.7, 6.689, 20.209], [1.959, 4.018, 18.211], [4.002, 7.436, 24.103], [5.515, 5.631, 20.086], [9.256, 2.509, 22.284], [7.554, 9.141, 20.526], [4.391, 8.877, 16.646], [2.003, 5.452, 19.802], [4.004, 3.626, 22.573], [2.599, 4.836, 16.328], [4.186, 3.969, 16.837], [2.07, 10.403, 20.066], [2.254, 6.286, 23.677], [5.754, 5.042, 22.09], [4.004, 2.186, 24.099], [4.006, 10.244, 24.048], [4.072, 2.92, 18.533], [7.503, 2.187, 24.097], [9.252, 10.286, 22.088], [7.697, 7.067, 14.379], [6.066, 10.411, 19.913], [9.255, 5.036, 22.087], [0.504, 2.184, 24.103], [8.401, 4.867, 18.167], [3.835, 7.885, 18.473], [0.501, 3.831, 20.364], [9.254, 6.289, 23.671], [7.73, 3.767, 20.496], [0.505, 8.872, 22.57], [2.257, 5.035, 22.092], [9.117, 1.067, 16.078], [7.045, 6.89, 13.09], [0.052, 1.024, 14.598], [3.958, 8.125, 14.322], [6.771, 2.259, 16.846], [8.984, 9.642, 18.023], [5.457, 2.767, 14.687], [5.487, 6.375, 13.278], [6.993, 4.458, 15.696], [6.468, 9.53, 18.146], [2.334, 9.785, 15.634], [2.225, 10.712, 16.957], [3.384, 5.748, 14.57], [6.764, 2.951, 15.424], [0.283, 1.008, 20.051], [3.439, 2.089, 14.343], [2.535, 6.494, 17.923], [7.973, 2.359, 14.734], [3.34, 1.237, 16.844], [9.367, 1.874, 12.366], [7.702, 9.824, 15.961], [5.376, 6.613, 15.803], [4.458, 10.532, 14.588], [3.909, 9.37, 15.311], [7.698, 9.106, 17.281], [4.584, 6.653, 14.548]]}, "notes_on_the_results": {"note": "This is one small cell. Its step scatters from cell to cell by 0.6 to 1.2 V, depending on the layer, so only the mean of many is a prediction. A state's shares are as the DFT code divides it among the atoms, and another division would give other shares. In 26 of the 114 cells in the mean, cutting 3 bonds or fewer would part the two films. The other 88 have a mean shift of −0.44 ± 0.13 V."}, "run_times": ["melt and quench of 2 cells with the learned potential PET-MAD, 64 runs (170 atoms): 2,610 to 5,539 s each on 4 vCPUs (AMD EPYC, Intel Xeon).", "r²SCAN relaxation, 128 runs (170 atoms): 126 to 662 s each on 16 vCPUs (AMD EPYC, Intel Xeon).", "HSE06 single point, 3 runs (170 atoms): 481 to 887 s each on 16 vCPUs (AMD EPYC, Intel Xeon)."]}